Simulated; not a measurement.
{"series": "on amorphous Ta₂O₅ with 4.7 OH per nm²: AlMe₂(OiPr) monomer loses one Me after another, the first as it arrives from the gas", "what_changes": "the number of ligands already lost", "about": "These values are gathered from the members' own records, and the series may have further members that aren't given here. A pair of members is compared in the methods that have both. The methods disagree on it if two put it in opposite orders, each by more than any stated margin, and it's otherwise too close to tell if one is within that margin. Signs are counted likewise. A percentage is null where the mean size is within the margin. Agreement between methods doesn't show that they're right.", "quantities": [{"quantity": "the barrier from the lowest earlier minimum on the surface to the saddle, in eV", "methods_and_checks": ["Plane-wave PAW DFT on slabs in the DFT code, with no zero-point terms. A learned potential proposed the structures, r²SCAN+rVV10 converged them, and any other method is a single point on those. This sort of step missed our check against measurements. Against 4 measured apparent activation energies, of silanes with silica's OH and of water with Al–CH₃, with zero-point terms added, r²SCAN+rVV10 was off by 0.27 eV on average (31% of their mean size), and too low in 2. On the same structures the error was 0.26 eV (30%) in HSE06-D3(BJ), 0.28 eV (33%) in rev-vdW-DF2, 0.48 eV (56%) in RPBE. Of 5 differences over 0.3 eV between those cases, r²SCAN+rVV10 had the right sign in 3, and was off by 0.45 eV (55%) on average. One reference was measured in supercritical CO₂, and one is our slope through two measured rates. No barrier of a metal precursor, or on a nitride, was checked. As a rough test of energies, one molecule's ligand exchanges in r²SCAN+rVV10 released this share of a whole cycle's measured heat, which includes the film's condensation: 72% for Al₂O₃. RPBE has no dispersion term, so can put a state that dispersion binds, as it does a large adsorbed molecule, far too high. The methods' agreement is therefore also counted without it."], "members": [{"member": "0", "note": "It lies at whichever site of one amorphous patch its own search chose, so a difference from another member can be that of their sites.", "r²SCAN+rVV10": 0.66, "HSE06-D3(BJ)": 0.69, "rev-vdW-DF2": 0.57, "RPBE": 0.45, "ωB97M-V": 0.93}, {"member": "1", "note": "Its own record lists a doubt. Its step draws two distant sites together, and its energies may be far lower at a closer pair. It lies at whichever site of one amorphous patch its own search chose, so a difference from another member can be that of their sites.", "r²SCAN+rVV10": 0.86, "HSE06-D3(BJ)": 0.93, "rev-vdW-DF2": 0.91, "RPBE": 0.93, "ωB97M-V": 1.04}], "agreement": {"margin": 0.03, "all methods but RPBE": {"on_each_member's_sign": {"agree": 2, "disagree": 0}, "on_each_pair's_order": {"agree": 1, "disagree": 0}}, "all methods": {"on_each_member's_sign": {"agree": 2, "disagree": 0}, "on_each_pair's_order": {"agree": 1, "disagree": 0}}, "HSE06-D3(BJ) against r²SCAN+rVV10": {"on_each_member's_sign": {"agree": 2, "disagree": 0}, "on_each_pair's_order": {"agree": 1, "disagree": 0}, "mean_difference": 0.05, "mean_absolute_difference_as_percent_of_the_mean_size": 6.6, "mean_absolute_difference_in_changes_between_members_as_percent_of_their_mean_size": 20.0}, "rev-vdW-DF2 against r²SCAN+rVV10": {"on_each_member's_sign": {"agree": 2, "disagree": 0}, "on_each_pair's_order": {"agree": 1, "disagree": 0}, "mean_difference": -0.02, "mean_absolute_difference_as_percent_of_the_mean_size": 9.2, "mean_absolute_difference_in_changes_between_members_as_percent_of_their_mean_size": 70.0}, "ωB97M-V against r²SCAN+rVV10": {"on_each_member's_sign": {"agree": 2, "disagree": 0}, "on_each_pair's_order": {"agree": 1, "disagree": 0}, "mean_difference": 0.225, "mean_absolute_difference_as_percent_of_the_mean_size": 29.6, "mean_absolute_difference_in_changes_between_members_as_percent_of_their_mean_size": 45.0}, "RPBE against r²SCAN+rVV10": {"on_each_member's_sign": {"agree": 2, "disagree": 0}, "on_each_pair's_order": {"agree": 1, "disagree": 0}, "mean_difference": -0.07, "mean_absolute_difference_as_percent_of_the_mean_size": 18.4, "mean_absolute_difference_in_changes_between_members_as_percent_of_their_mean_size": 140.0}}}, {"quantity": "the largest rise on the whole way from the reactants to the products, any desorption included, in eV", "methods_and_checks": ["Plane-wave PAW DFT on slabs in the DFT code, with no zero-point terms. A learned potential proposed the structures, r²SCAN+rVV10 converged them, and any other method is a single point on those. This sort of step missed our check against measurements. Against 4 measured apparent activation energies, of silanes with silica's OH and of water with Al–CH₃, with zero-point terms added, r²SCAN+rVV10 was off by 0.27 eV on average (31% of their mean size), and too low in 2. On the same structures the error was 0.26 eV (30%) in HSE06-D3(BJ), 0.28 eV (33%) in rev-vdW-DF2, 0.48 eV (56%) in RPBE. Of 5 differences over 0.3 eV between those cases, r²SCAN+rVV10 had the right sign in 3, and was off by 0.45 eV (55%) on average. One reference was measured in supercritical CO₂, and one is our slope through two measured rates. No barrier of a metal precursor, or on a nitride, was checked. As a rough test of energies, one molecule's ligand exchanges in r²SCAN+rVV10 released this share of a whole cycle's measured heat, which includes the film's condensation: 72% for Al₂O₃. RPBE has no dispersion term, so can put a state that dispersion binds, as it does a large adsorbed molecule, far too high. The methods' agreement is therefore also counted without it."], "members": [{"member": "0", "note": "It lies at whichever site of one amorphous patch its own search chose, so a difference from another member can be that of their sites.", "r²SCAN+rVV10": 0.66, "HSE06-D3(BJ)": 0.69, "rev-vdW-DF2": 0.57, "RPBE": 0.45, "ωB97M-V": 0.93}, {"member": "1", "note": "Its own record lists a doubt. Its step draws two distant sites together, and its energies may be far lower at a closer pair. It lies at whichever site of one amorphous patch its own search chose, so a difference from another member can be that of their sites.", "r²SCAN+rVV10": 0.86, "HSE06-D3(BJ)": 0.93, "rev-vdW-DF2": 0.91, "RPBE": 0.93, "ωB97M-V": 1.04}], "agreement": {"margin": 0.03, "all methods but RPBE": {"on_each_member's_sign": {"agree": 2, "disagree": 0}, "on_each_pair's_order": {"agree": 1, "disagree": 0}}, "all methods": {"on_each_member's_sign": {"agree": 2, "disagree": 0}, "on_each_pair's_order": {"agree": 1, "disagree": 0}}, "HSE06-D3(BJ) against r²SCAN+rVV10": {"on_each_member's_sign": {"agree": 2, "disagree": 0}, "on_each_pair's_order": {"agree": 1, "disagree": 0}, "mean_difference": 0.05, "mean_absolute_difference_as_percent_of_the_mean_size": 6.6, "mean_absolute_difference_in_changes_between_members_as_percent_of_their_mean_size": 20.0}, "rev-vdW-DF2 against r²SCAN+rVV10": {"on_each_member's_sign": {"agree": 2, "disagree": 0}, "on_each_pair's_order": {"agree": 1, "disagree": 0}, "mean_difference": -0.02, "mean_absolute_difference_as_percent_of_the_mean_size": 9.2, "mean_absolute_difference_in_changes_between_members_as_percent_of_their_mean_size": 70.0}, "ωB97M-V against r²SCAN+rVV10": {"on_each_member's_sign": {"agree": 2, "disagree": 0}, "on_each_pair's_order": {"agree": 1, "disagree": 0}, "mean_difference": 0.225, "mean_absolute_difference_as_percent_of_the_mean_size": 29.6, "mean_absolute_difference_in_changes_between_members_as_percent_of_their_mean_size": 45.0}, "RPBE against r²SCAN+rVV10": {"on_each_member's_sign": {"agree": 2, "disagree": 0}, "on_each_pair's_order": {"agree": 1, "disagree": 0}, "mean_difference": -0.07, "mean_absolute_difference_as_percent_of_the_mean_size": 18.4, "mean_absolute_difference_in_changes_between_members_as_percent_of_their_mean_size": 140.0}}}, {"quantity": "the reaction energy, in eV", "methods_and_checks": ["Plane-wave PAW DFT on slabs in the DFT code, with no zero-point terms. A learned potential proposed the structures, r²SCAN+rVV10 converged them, and any other method is a single point on those. This sort of step missed our check against measurements. Against 4 measured apparent activation energies, of silanes with silica's OH and of water with Al–CH₃, with zero-point terms added, r²SCAN+rVV10 was off by 0.27 eV on average (31% of their mean size), and too low in 2. On the same structures the error was 0.26 eV (30%) in HSE06-D3(BJ), 0.28 eV (33%) in rev-vdW-DF2, 0.48 eV (56%) in RPBE. Of 5 differences over 0.3 eV between those cases, r²SCAN+rVV10 had the right sign in 3, and was off by 0.45 eV (55%) on average. One reference was measured in supercritical CO₂, and one is our slope through two measured rates. No barrier of a metal precursor, or on a nitride, was checked. As a rough test of energies, one molecule's ligand exchanges in r²SCAN+rVV10 released this share of a whole cycle's measured heat, which includes the film's condensation: 72% for Al₂O₃. RPBE has no dispersion term, so can put a state that dispersion binds, as it does a large adsorbed molecule, far too high. The methods' agreement is therefore also counted without it."], "members": [{"member": "0", "note": "It lies at whichever site of one amorphous patch its own search chose, so a difference from another member can be that of their sites.", "r²SCAN+rVV10": -3.46, "HSE06-D3(BJ)": -3.47, "rev-vdW-DF2": -3.22, "RPBE": -2.46, "ωB97M-V": -3.39}, {"member": "1", "note": "Its own record lists a doubt. Its step draws two distant sites together, and its energies may be far lower at a closer pair. It lies at whichever site of one amorphous patch its own search chose, so a difference from another member can be that of their sites.", "r²SCAN+rVV10": -0.35, "HSE06-D3(BJ)": -0.35, "rev-vdW-DF2": -0.35, "RPBE": -0.64, "ωB97M-V": -0.32}], "agreement": {"margin": 0.03, "all methods but RPBE": {"on_each_member's_sign": {"agree": 2, "disagree": 0}, "on_each_pair's_order": {"agree": 1, "disagree": 0}}, "all methods": {"on_each_member's_sign": {"agree": 2, "disagree": 0}, "on_each_pair's_order": {"agree": 1, "disagree": 0}}, "HSE06-D3(BJ) against r²SCAN+rVV10": {"on_each_member's_sign": {"agree": 2, "disagree": 0}, "on_each_pair's_order": {"agree": 1, "disagree": 0}, "mean_difference": -0.005, "mean_absolute_difference_as_percent_of_the_mean_size": 0.3, "mean_absolute_difference_in_changes_between_members_as_percent_of_their_mean_size": 0.3}, "rev-vdW-DF2 against r²SCAN+rVV10": {"on_each_member's_sign": {"agree": 2, "disagree": 0}, "on_each_pair's_order": {"agree": 1, "disagree": 0}, "mean_difference": 0.12, "mean_absolute_difference_as_percent_of_the_mean_size": 6.3, "mean_absolute_difference_in_changes_between_members_as_percent_of_their_mean_size": 7.7}, "ωB97M-V against r²SCAN+rVV10": {"on_each_member's_sign": {"agree": 2, "disagree": 0}, "on_each_pair's_order": {"agree": 1, "disagree": 0}, "mean_difference": 0.05, "mean_absolute_difference_as_percent_of_the_mean_size": 2.6, "mean_absolute_difference_in_changes_between_members_as_percent_of_their_mean_size": 1.3}, "RPBE against r²SCAN+rVV10": {"on_each_member's_sign": {"agree": 2, "disagree": 0}, "on_each_pair's_order": {"agree": 1, "disagree": 0}, "mean_difference": 0.355, "mean_absolute_difference_as_percent_of_the_mean_size": 33.9, "mean_absolute_difference_in_changes_between_members_as_percent_of_their_mean_size": 41.5}}}]}